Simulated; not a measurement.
{"formula": "LaMn2Rh3", "space_group": "P6/mmm", "property": "electric field gradients and quadrupole couplings", "method": {"name": "r²SCAN", "program": "dft", "known_error": "In our tests on 74 crystals, none a known magnet or with a U, 83 quadrupole couplings lay typically 10% from the measured ones, but small ones can be far off, and in four salts with nearly degenerate d orbitals Fe's Mössbauer splittings were mostly 1.6 to 3 times too large."}, "notes": ["The gradients are for atoms at rest. Vzz is the tensor's principal value of largest size. A coupling is the size of eQVzz/h, for the isotope's tabulated quadrupole moment Q (Stone, IAEA, INDC(NDS)-0833, 2021).", "The remaining notes are on the crystal's structure and ground state.", "r²SCAN can give a metal moments that are too large, or that the real one lacks, and can choose the wrong order.", "r²SCAN's large moments on Mn made several metals' volumes over 5% too large in our tests."], "caution": "Some of these results are doubtful; see the notes after them.", "values": {"sites": {"La": {"Vzz_1e21_V_per_m2": 4.13, "asymmetry": 0.16, "isotope": "139La", "quadrupole_coupling_size_MHz": 20.6, "highest_NQR_line_MHz": 4.4}, "Mn": {"Vzz_1e21_V_per_m2": -6.05, "asymmetry": 0.02, "Vzz_axis": "along c", "isotope": "55Mn", "quadrupole_coupling_size_MHz": 48.2, "highest_NQR_line_MHz": 14.5}, "Rh": {"Vzz_1e21_V_per_m2": -7.3, "asymmetry": 0.12}}}, "structure": {"cell": {"a": 5.504, "c": 4.021}, "sites": [["La", "1a", 0, 0, 0], ["Mn", "2c", "1/3", "2/3", 0], ["Rh", "3g", 0.5, 0, 0.5]], "relaxed_in": "r²SCAN", "starting_structure": "a calculated one from the Alexandria database"}, "ground_state": {"method": "r²SCAN", "program": "dft", "energy_above_hull_meV_per_atom": 78, "magnetic_order": "antiferromagnetic"}, "notes_on_the_results": {"notes": ["By Löwdin's projections, Mn's d orbitals hold 5.50 electrons, and dxy + dx²−y² − (dxz + dyz)/2 − dz² is −0.05, with z along the axis of Vzz. These counts move charge from anions to cations, so they compare only between sites with like neighbours, and to about 0.03 electron. A positive imbalance makes Vzz more positive, but uneven p orbitals, which aren't counted, often outweigh it.", "At La and Rh, a coarser mesh of k-points may change the gradient by up to a quarter, or by 0.04 × 10²¹ V/m² where it is small.", "The gradients are those of the magnetic state, whose order, uneven filling of the orbitals or slight distortion can give a site a gradient or an asymmetry that the structure's symmetry forbids. Where it makes a site's atoms differ, the largest is given. Vzz runs from −7.30 to −6.73 at Rh. An NQR line leaves out the hyperfine field of that order, which would split it.", "The remaining notes are on the crystal's structure and ground state.", "In its magnetic order, a distortion shifts atoms by up to 0.02 Å, which is averaged out in the structure that is given."]}, "run_times": {"this_property": ["r²SCAN single point with electric field gradients, 2 runs (12 atoms, spin-polarised): 26 s (500 k-points) and 36 s (1,008 k-points) on 16 vCPUs (AMD EPYC).", "r²SCAN single point (12 atoms, 700 k-points, spin-polarised): 52 s on 16 vCPUs (AMD EPYC).", "Together these used 30 vCPU-minutes."]}}